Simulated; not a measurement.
{"formula": "Na2Hg(CO3)2", "space_group": "R-3", "property": "refractive index and optical absorption", "method": {"name": "r²SCAN by independent particles, moved to HSE06's gap, without excitons, local fields, phonons or spin–orbit coupling", "program": "dft", "known_error": "In our tests on 54 crystals with direct gaps over 1.2 eV, it missed the refractive index measured below the gap by 3% on average, while Abbe numbers were about a quarter too high, and absorption near the edge was often only half the measured."}, "notes": ["Local fields, which are strong in a molecule or a molecular ion, would lower the index most along its bonds, and can halve the birefringence, though they hardly changed a carbonate's. If p, d or f levels of Hg form a band edge, spin–orbit coupling mixes them, which can brighten a weak or forbidden transition, though not one that parity forbids.", "The onsets share the error of HSE06's gap. In our tests on 150 semiconductors to which it gave 1 to 4 eV, HSE06 missed the measured gap by 0.3 eV on average, and was up to about 1 eV too narrow in ionic ones.", "The remaining notes are on the crystal's structure and ground state.", "The gap in r²SCAN is typically 20 to 30% too narrow, by our tests."], "caution": "Some of these results are doubtful; see the notes after them.", "structure": {"cell": {"a": 5.052, "c": 17.712}, "sites": [["Na", "6c", 0, 0, 0.1851], ["Hg", "3a", 0, 0, 0], ["C", "6c", 0, 0, 0.4177], ["O", "18f", 0.0284, 0.2682, 0.5809]], "relaxed_in": "r²SCAN", "starting_structure": "a calculated one, made by putting other elements into a structure from the Materials Project or the Crystallography Open Database and relaxing it with the learned potential PET-OMat"}, "values": {"refractive_index_at_long_wavelengths": 1.73, "electronic_permittivity": 2.98, "refractive_index_at_589_nm": 1.76, "refractive_index_at_589_nm_by_polarisation": {"across c": 1.82, "along c": 1.63}, "birefringence_at_long_wavelengths": 0.178, "birefringence_at_589_nm": 0.195, "abbe_number": 29, "onset_of_direct_absorption_at_1_per_μm_eV": 4.17, "onset_above_band_gap_eV": 0.78, "onset_of_direct_absorption_at_10_per_μm_eV": 4.77, "direct_absorption_at_589_nm_per_μm": 0, "efficiency_of_an_ideal_solar_cell_0.5_μm_thick_by_direct_absorption_percent": 0.0}, "ground_state": {"method": "r²SCAN", "program": "dft", "energy_above_hull_meV_per_atom": 15, "magnetic_order": "none"}, "notes_on_the_results": {"notes": ["Every transition is moved up by 1.10 eV, which makes the least direct gap 3.98 eV, as in HSE06. The band gap in HSE06 is 3.39 eV, and without phonons nothing is absorbed between the two.", "The transition across r²SCAN's least direct gap, at Γ, is forbidden or nearly so: its Kane energy 2|p|²/m is under 0.01 eV. The first transition at that point whose mean Kane energy is 1 eV or more lies 0.91 eV higher.", "Up to 11 eV, the mean ε₂, smoothed by 0.1 eV, has peaks of 2.1 at 5.2 eV, 1.7 at 6.5 eV, 1.9 at 7.2 eV and 3.8 at 9.2 eV.", "Spin–orbit coupling, which is left out, narrows the least direct gap by 0.08 eV, and may move the onsets by as much.", "The remaining notes are on the crystal's structure and ground state.", "The crystal lies 15 meV per atom above another structure of this formula, one built by analogy with a form of Na₂CuC₂O₆, in space group P2_1/c."]}, "run_times": {"this_property": ["HSE06 single point with band energies (11 atoms, 81 k-points, bands at 3 k-points): 16 s on 16 vCPUs (AMD EPYC).", "r²SCAN single point with independent-particle optics (11 atoms, 196 k-points, 72 bands, k·p interpolation between the k-points): 31 s on 4 vCPUs (AMD EPYC).", "r²SCAN single point with independent-particle optics (11 atoms, 196 k-points, 1 k-point for the optics, 17 empty bands): 9 s on 4 vCPUs (AMD EPYC).", "Together these used 6.9 vCPU-minutes."]}}